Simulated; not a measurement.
{"formula": "BaBr2", "space_group": "Pnma", "property": "an insulator's gap by GW with its levels iterated, and r²SCAN's screening held", "method": {"name": "evGW₀, starting from the crystal as relaxed in r²SCAN+rVV10", "program": "VASP 6.6.1; our DFT code", "as_run": ["evGW₀, by VASP on top of our DFT code's G₀W₀, on the structure that r²SCAN+rVV10 relaxed in our DFT code, without spin–orbit coupling or phonons. The levels in G are iterated, while the orbitals and the screening stay r²SCAN's."], "by_quantity": ["band gap, least direct gap: evGW₀"], "in_general": "The quasiparticle levels are put back into the Green's function until they reproduce themselves, while the orbitals and the screening stay r²SCAN's. That suits s and p semiconductors, and fails where r²SCAN's bands are poor. Spin–orbit coupling and phonons are left out. On nine simple solids it missed measured gaps, with phonons' effect removed, by 0.1 eV on average and 0.4 at worst. Our DFT code calculates the first step and VASP the further cycles. Our own scripts extrapolate the first step in plane waves and k-points, add the cycles' change, and interpolate onto denser bands."}, "notes": ["evGW₀, by VASP on top of our DFT code's G₀W₀, on the structure that r²SCAN+rVV10 relaxed in our DFT code, without spin–orbit coupling or phonons. The levels in G are iterated, while the orbitals and the screening stay r²SCAN's."], "caution": "Some of these results are doubtful; see the notes after them.", "structure": {"cell": {"a": 8.232, "b": 4.932, "c": 9.921}, "sites": [["Ba", "4c", 0.2487, 0.25, 0.1199], ["Br", "4c", 0.0292, 0.25, 0.8294], ["Br", "4c", 0.1438, 0.25, 0.4312]], "relaxed_in": "r²SCAN+rVV10", "starting_structure": "a measured one from the Crystallography Open Database"}, "values": {"band_gap_by_evGW₀_in_eV": 7.08, "least_direct_gap_by_evGW₀_in_eV": 7.08}, "notes_on_the_results": {"notes": ["Band gap by evGW₀: 7.08 eV, direct, at Γ. Other k-points, in another valley or along a flat band, lie so near an edge in energy that whether the gap is direct is too close to tell.", "Between the two edge states r²SCAN gives a gap of 4.72 eV, one step of GW from it gives 6.77 and evGW₀ gives 7.08.", "One step keeps only the share Z of the correction, 0.81 at the top and 0.84 at the bottom, and iterating the levels restores part of the rest.", "Convergence: the first step is our DFT code's, extrapolated in its k-mesh and basis, with a remainder that is fitted to higher cutoffs in small cells. What the cycles add to it is VASP's, on 4 k-points with the screening cut off at 100 eV. The numerical error is about ±0.09 eV, its largest part from the first step's extrapolations."], "on_the_method": {"caveats": ["The numerical error is about ±0.09 eV, its largest part from the first step's extrapolations."], "uncertainty_of_the_calculation": {"band gap": "0.09 eV"}}}, "run_times": {"this_calculation": ["Our DFT code, G₀W₀@r²SCAN quasiparticle energies with their ground state, 3 runs (12 atoms): from 74 s (2 k-points, 963 bands, 100 eV screening cutoff) to 4.3 min (8 k-points, 963 bands, 100 eV screening cutoff) on 4 vCPUs (AMD EPYC), summing to 7.8 min.", "Our DFT code, G₀W₀@r²SCAN quasiparticle energies with their ground state, 2 runs (12 atoms): 3.8 min (2 k-points, 2,027 bands, 165 eV screening cutoff) and 4.6 min (16 k-points, 963 bands, 100 eV screening cutoff) on 16 vCPUs.", "Our DFT code, G₀W₀@r²SCAN quasiparticle energies with their ground state (12 atoms, 2 k-points, 3,923 bands, 260 eV screening cutoff): 10 min on 60 vCPUs (AMD EPYC).", "Our DFT code, r²SCAN+rVV10 single point with band energies, 2 runs (12 atoms, 24 k-points): 13 s (bands at 2 k-points) and 15 s (bands at 1 k-point) on 4 vCPUs (AMD EPYC)."]}}